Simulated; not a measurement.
{"formula": "NaTlBe2F6", "space_group": "C2/c", "property": "relaxed structure and formation energy", "method": {"name": "r²SCAN", "program": "our DFT code", "known_error": "On oxides and halides in our tests, it missed measured formation enthalpies by 0.07 eV per atom and volumes by 1% on average. Its competing phases and elements may have used any of our builds. Put on one zero, their energies agreed within 0.13 meV per atom in nine of ten, but about one magnetic run in fifty ended in another state."}, "notes": ["A learned potential took the relaxation's first steps, and DFT finished it. No distortion of lower symmetry was looked for, except any that an order of spins or orbitals brings, so the crystal may be unstable against one.", "The values with spin–orbit coupling rest on a further run, with no atom moved. All the others leave it out. In our tests on six compounds, our DFT code and VASP differed by 0.01 eV per atom on average in the coupling's effect on the formation energy.", "The hull is built from a list of measured and predicted phases of these elements, in the same method. Most of those were relaxed by a learned potential and then loosely by DFT, which in a few left the potential's cell as it was.", "Without spin–orbit coupling, which lowers free atoms of Tl, Pb, Bi and Po, the cohesive energy is too high.", "A label such as F1 counts that element's sites, in the structure's order.", "The formation energy is relative to bcc Na, hcp Tl, hcp Be and F₂ molecules.", "Our list of phases has no other structure of this formula, so none was compared.", "Without spin–orbit coupling, the gap in r²SCAN of a halide of Tl or Pb is typically about 10% too narrow.", "With spin–orbit coupling a gap in r²SCAN is usually too narrow, so it needn't be nearer the real one than the gap without."], "structure": {"cell": {"a": 10.044, "b": 10.127, "c": 5.178, "beta": 99.46}, "sites": [["Na", "4e", 0, 0.1053, 0.25], ["Tl", "4e", 0, 0.6942, 0.25], ["Be", "8f", 0.2213, 0.419, 0.2981], ["F", "8f", 0.1256, 0.0744, 0.6524], ["F", "8f", 0.154, 0.2854, 0.2551], ["F", "8f", 0.1694, 0.4928, 0.5388]], "relaxed_in": "r²SCAN", "before_relaxation": {"source": "a calculated one from the Alexandria database", "space_group": "C2/c", "cell": {"a": 10.26, "b": 10.35, "c": 5.257, "beta": 99.75}, "sites": [["Na", "4e", 0, 0.1044, 0.25], ["Tl", "4e", 0, 0.6924, 0.25], ["Be", "8f", 0.2219, 0.4194, 0.2978], ["F", "8f", 0.1263, 0.0768, 0.6521], ["F", "8f", 0.1526, 0.2891, 0.2518], ["F", "8f", 0.1721, 0.4918, 0.5399]]}}, "values": {"formation_energy_eV_per_atom": -3.104, "energy_above_hull_meV_per_atom": 17, "cohesive_energy_eV_per_atom": 4.71, "band_gap_eV": 5.76, "gap_is_direct": false, "least_direct_gap_eV": 5.98, "density_g_per_cm3": 4.6, "volume_Å3_per_atom": 12.99, "magnetic_order": "none", "formation_energy_with_spin_orbit_eV_per_atom": -3.083, "band_gap_with_spin_orbit_eV": 5.46, "least_direct_gap_with_spin_orbit_eV": 5.68, "dimensions_of_bonding": 3, "is_polar": false, "nearest_neighbours_Å": {"Be–F": 1.51, "Na–F": 2.27, "Tl–F": 2.75}, "neighbours": {"Na": "6 F (2 at 2.27, 2 at 2.32 and 2 at 2.39 Å)", "Tl": "10 F at 2.75 to 3.21 Å [2 more F at 3.60 Å]", "Be": "4 F at 1.51 to 1.63 Å [BeF₄ tetrahedron, angles 106 to 119°]", "F1": "1 Be at 1.52 Å, 2 Na at 2.27 and 2.32 Å and 1 Tl at 2.75 Å", "F2": "1 Be at 1.51 Å, 1 Na at 2.39 Å and 2 Tl at 2.82 and 3.21 Å", "F3": "2 Be at 1.61 and 1.63 Å (142° apart) and 2 Tl at 2.88 and 2.91 Å"}, "shortest_distances_of_other_pairs_Å": {"Be–Be": 3.07, "Na–Tl": 3.29, "Na–Be": 3.35, "Na–Na": 3.35, "Tl–Be": 3.5}, "lowest_mixture_of_other_formulas": [{"formula": "NaBeF3", "space_group": "C2/c", "share_of_atoms": 0.5, "formation_energy_eV_per_atom": -3.33, "structure_is_by_analogy": true}, {"formula": "TlBeF3", "space_group": "Pnma", "share_of_atoms": 0.5, "formation_energy_eV_per_atom": -2.912, "structure_is_from": "Alexandria"}], "energy_above_that_mixture_meV_per_atom": 17}, "notes_on_the_results": {"notes": ["Through its 6 F, Na shares faces with 2 Tl, edges with 2 Na and 1 Tl, and corners with 6 Be. Through its 10 F, Tl shares faces with 2 Na, edges with 1 Na, 4 Tl and 6 Be, and corners with 2 Be. Through its 4 F, Be shares edges with 3 Tl, and corners with 3 Na, 1 Tl and 2 Be (Be–F–Be 142°).", "No moments survive from a start with parallel spins.", "The band gap is indirect, from a point near k = (0.65, 0.01, 0.44) to the zone-boundary point k = (0, 1, 0). The least direct gap lies at the zone-boundary point k = (0, 1, 0). Here k is in the reciprocal axes of the conventional cell."]}, "run_times": {"relaxation_and_ground_state": ["The learned potential PET-MAD, first guess at the structure, which DFT may not use (20 atoms): 12 s on 4 vCPUs (AMD EPYC).", "Our DFT code, r²SCAN single point, 2 runs (20 atoms): 5 s (24 k-points) and 26 s (40 k-points, spin-polarised) on 4 vCPUs (Intel Xeon).", "Our DFT code, r²SCAN single point (20 atoms, 144 k-points): 6 s on 16 vCPUs (Intel Xeon).", "Our DFT code, r²SCAN relaxation (20 atoms, 40 k-points, 5 steps): 13 s on 16 vCPUs (Intel Xeon).", "Our DFT code, r²SCAN single point with band energies (20 atoms, 40 k-points, bands at 76 k-points): 16 s on 16 vCPUs (Intel Xeon).", "Our DFT code, r²SCAN single point with band energies, 2 runs (20 atoms, 40 k-points): 20 s (bands at 15 k-points) and 26 s (bands at 28 k-points) on 4 vCPUs (Intel Xeon).", "Our DFT code, r²SCAN+SOC single point with band energies, 2 runs (20 atoms, 24 k-points): 13 s (with a search for the band edges over many further k-points) and 21 s (bands at 13 k-points) on 16 vCPUs (Intel Xeon).", "Together these used 24 vCPU-minutes."]}}